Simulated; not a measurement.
{"formula": "Sr3Y2O6", "space_group": "I4/mmm", "property": "Seebeck coefficient against doping and temperature", "of": {"carriers": "electrons"}, "method": {"name": "Boltzmann equation at a constant relaxation time, on HSE06's bands with spin–orbit coupling, as our own script fitted them to its levels and r²SCAN's", "program": "The DFT code and BoltzTraP2 26.3.1", "known_error": "In our only tests with gaps over 1 eV in r²SCAN, on three oxides and TiCoSb, whose gaps reach 2.2 eV, it fell short of all 14 measured coefficients, typically by a third. Our checks add no k-points between the lines that a note describes, so a value can occasionally be off by several times what they show, above all where many bands cross near an edge, as in a supercell."}, "notes": ["Each mass is that of one parabolic band with as many electrons and the same conductivity or Seebeck coefficient.", "The values without an axis are for grains of all orientations side by side.", "While one sign of carrier conducts, the coefficient depends on how the relaxation time changes with energy, and not on its length. The second set of values has scattering in proportion to the density of states, which in doped crystals missed measurements by more, nearly always falling short, and sometimes had the wrong sign.", "Doping only moves the Fermi level in the static crystal's bands, which is crude at 10²¹ per cm³. Phonon drag and polarons are left out, and whether the crystal can be so doped or so heated isn't calculated.", "The remaining notes are on the crystal's structure and ground state.", "The gap in r²SCAN is typically 20 to 30% too narrow, by our tests."], "caution": "Some of these results are doubtful; see the notes after them.", "structure": {"cell": {"a": 4.294, "c": 20.371}, "sites": [["Sr", "2a", 0, 0, 0], ["Sr", "4e", 0, 0, 0.1824], ["Y", "4e", 0, 0, 0.4001], ["O", "4e", 0, 0, 0.2966], ["O", "8g", 0, 0.5, 0.0794]], "relaxed_in": "r²SCAN", "starting_structure": "a calculated one from the Open Quantum Materials Database"}, "values": {"net_doping_per_cm3": [1e+18, 1e+19, 1e+20, 1e+21], "seebeck_coefficient_microvolt_per_K": {"300 K": [-377, -189, -56, null], "600 K": [-467, -272, -106, null], "900 K": [-521, -325, -147, null]}, "seebeck_coefficient_with_scattering_by_density_of_states_microvolt_per_K": {"300 K": [-333, -149, -35, null], "600 K": [-419, -226, -70, null], "900 K": [-469, -274, -99, null]}, "seebeck_coefficient_by_axis_microvolt_per_K": {"a": {"300 K": [-377, -189, -57, null], "600 K": [-467, -273, -106, null], "900 K": [-523, -327, -150, null]}, "c": {"300 K": [-377, -188, -56, null], "600 K": [-466, -271, -104, null], "900 K": [-517, -321, -140, null]}}, "conductivity_over_relaxation_time_1e18_per_ohm_m_s": {"300 K": [0.069, 0.68, 6.5, null], "600 K": [0.067, 0.66, 6.3, null], "900 K": [0.064, 0.64, 6.1, null]}, "conductivity_over_relaxation_time_by_axis_1e18_per_ohm_m_s": {"a": {"300 K": [0.071, 0.71, 6.7, null], "600 K": [0.069, 0.69, 6.6, null], "900 K": [0.067, 0.67, 6.4, null]}, "c": {"300 K": [0.064, 0.63, 5.9, null], "600 K": [0.062, 0.61, 5.8, null], "900 K": [0.059, 0.59, 5.5, null]}}, "fermi_level_above_the_conduction_band_bottom_eV": {"300 K": [-0.05, 0.02, 0.19, null], "600 K": [-0.15, -0.02, 0.17, null], "900 K": [-0.28, -0.09, 0.15, null]}, "conductivity_mass_in_electron_masses": {"300 K": [0.41, 0.41, 0.44, null], "600 K": [0.42, 0.42, 0.44, null], "900 K": [0.44, 0.44, 0.46, null]}, "seebeck_mass_in_electron_masses": {"300 K": [0.4, 0.4, 0.41, null], "600 K": [0.41, 0.41, 0.41, null], "900 K": [0.41, 0.41, 0.43, null]}, "highest_power_factor_over_relaxation_time_1e10_W_per_m_K2_s": {"300 K": 2.6, "600 K": 7.3, "900 K": 14}, "doping_at_that_power_factor_per_cm3": {"300 K": 2e+19, "600 K": 6e+19, "900 K": 6e+20}, "seebeck_coefficient_at_that_power_factor_microvolt_per_K": {"300 K": -132, "600 K": -134, "900 K": -70}, "with_a_coefficient_of_at_least_100_microvolt_per_K": {"highest_power_factor_over_relaxation_time_1e10_W_per_m_K2_s": {"900 K": 13}, "doping_at_that_power_factor_per_cm3": {"900 K": 1e+20}, "seebeck_coefficient_at_that_power_factor_microvolt_per_K": {"900 K": -128}}, "gap_of_these_bands_eV": 4.08}, "ground_state": {"method": "r²SCAN", "program": "dft", "energy_above_hull_meV_per_atom": 179, "magnetic_order": "none"}, "notes_on_the_results": {"notes": ["The bands are r²SCAN's, corrected by a fit to HSE06's own levels at 44 k-points. Near the edges the fit misses a point that is left out of it by about 4 meV, on average.", "The bands have a gap of 4.08 eV, against a gap of 3.23 eV in r²SCAN with spin–orbit coupling.", "Within 0.3 eV of their bottom, the conduction bands have minima at Γ (one valley).", "The sums count the calculated bands' states within 1.2 eV of the band edges, with BoltzTraP2's limit on the Fermi function's argument (fd._FD_XMAX) set to 60. For the second set, our script finds the mean squared velocity at each energy in bins of 0.005 meV, on up to eight randomly shifted k-meshes.", "BoltzTraP2 interpolated the bands from 254 k-points that symmetry leaves distinct, and misses further points near the edges by about 1 meV. The crystal's lattice planes lie up to 10.2 Å apart, so each k-point near a band edge was put on a line of 12 across the zone, at right angles to those planes. As a check, the sums were repeated with lines of half as many, and with a Fourier series that is smoother from one line to the next, each time with other random shifts. That changes the given tables of Seebeck coefficients and conductivities by 1% or less, with a coefficient's size taken as at least 86 μV/K and at most 500.", "A null Seebeck coefficient at one doping is where the Fermi level would lie over 0.5 eV beyond the gap, which wasn't calculated.", "The highest power factor is sought among the dopings of 10¹⁷ to 10²¹ per cm³ that give the coefficient the carriers' own sign, and leave the Fermi level within 0.5 eV of the gap. At 900 K it is still rising at one of those limits. At 900 K its coefficient is under 100 μV/K in size, so the carriers' own conduction of heat would leave a poor thermoelectric."]}, "run_times": {"this_property": ["r²SCAN+SOC single point with band energies, 3 runs (11 atoms, 64 k-points): from 9 s (bands at 30 k-points) to 19 s (bands at 76 k-points) on 16 vCPUs (Intel Xeon), summing to 40 s.", "r²SCAN+SOC single point with band energies, 2 runs (11 atoms, 64 k-points): 21 s (bands at 6 k-points) and 21 s (bands at 4 k-points) on 4 vCPUs (Intel Xeon).", "Gaussian-process model of a hybrid's correction to the bands, 3 runs: 2 to 3 s each on 4 vCPUs (Intel Xeon), summing to 7 s.", "HSE06+SOC single point with band energies, 2 runs (11 atoms, 25 k-points, light settings): 93 s (bands at 21 k-points) and 98 s (bands at 17 k-points) on 16 vCPUs (Intel Xeon).", "r²SCAN+SOC single point with band energies, 2 runs (11 atoms, 64 k-points, bands at 86 k-points): 20 to 22 s each on 16 vCPUs (Intel Xeon).", "BoltzTraP2, band interpolation and Boltzmann transport, 3 runs (11 atoms, 11 bands): from 22 s (163 irreducible k-points) to 25 s (254 irreducible k-points) on 4 vCPUs (AMD EPYC), summing to 69 s.", "BoltzTraP2, band interpolation and search for valleys (11 atoms, 11 bands, 88 irreducible k-points): 3 s on 4 vCPUs (AMD EPYC).", "Together these used 81 vCPU-minutes."]}}